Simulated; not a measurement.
{"formula": "MgNi3C", "space_group": "Pm-3m", "property": "relaxed structure and ground state", "method": {"name": "AM05", "program": "VASP 6.6.1", "in_general": "The crystal is relaxed with density functional theory in VASP, a plane-wave PAW code, using AM05, a GGA functional, with spin. DFT starts from a learned potential's guess (PET-MAD or PET-OMat) where that lies near the starting structure, and from the starting structure too where the guess goes far. A few collinear magnetic orders are tried wherever a moment survives, and the relaxation keeps the starting symmetry unless such an order lowers it. All this is at 0 K, for perfectly ordered crystals, without zero-point energy, spin–orbit coupling, a Hubbard U or long-range dispersion forces. VASP gives the energies, forces and stresses, and our own optimiser moves the atoms and the cell, with the stress corrected for the finite cutoff."}, "values": {"volume_Å3_per_atom": 10.72, "density_g_per_cm3": 6.58, "band_gap_eV": 0.0, "magnetic_order": "none"}, "structure": {"cell": {"a": 3.77}, "sites": [["Mg", "1a", 0, 0, 0], ["Ni", "3c", 0, 0.5, 0.5], ["C", "1b", 0.5, 0.5, 0.5]], "relaxed_in": "AM05", "starting_structure": "a calculated one from the Materials Project", "before_relaxation": {"space_group": "Pm-3m", "cell": {"a": 3.784}, "sites": [["Mg", "1a", 0, 0, 0], ["Ni", "3c", 0, 0.5, 0.5], ["C", "1b", 0.5, 0.5, 0.5]]}}, "notes_on_the_results": {"notes": ["Relaxed MgNi₃C: space group Pm-3m, 5 atoms in the primitive cell, 10.72 Å³ per atom, 6.58 g/cm³", "Neighbours: Mg has 12 Ni at 2.67 Å [cuboctahedron]. Ni has 2 C at 1.89 Å (180° apart), 4 Mg at 2.67 Å and 8 Ni at 2.67 Å. C has 6 Ni at 1.89 Å [CNi₆ octahedron]. The shortest Mg–Mg distance is 3.77 Å.", "Elemental C couldn't be calculated in AM05, so there is no formation energy.", "Magnetism: no moments. No lower state came from starting with parallel or opposed spins. The first, coarse run had moments, which died in the relaxation.", "Band gap (AM05): none, so it is a metal. The density of states at the Fermi level, averaged over about 0.1 eV, is 1.07 per eV per atom."]}, "run_times": {"this_calculation": ["VASP, AM05 single point, 10 runs: from 7 s (5 atoms, 432 k-points, light settings) to 2.1 min (10 atoms, 250 k-points, spin-polarised, light settings) on 16 vCPUs, summing to 5.9 min.", "The learned potential PET-OMat, finite-difference Hessian to precondition DFT's relaxation, 2 runs (5 atoms): 9 to 11 s each on 4 vCPUs (AMD EPYC).", "VASP, AM05 relaxation, 2 runs (5 atoms, 500 k-points, spin-polarised, 3 steps): 52 s to 1.8 min each on 16 vCPUs.", "VASP, AM05 single point with band energies (5 atoms, 864 k-points, bands at 85 k-points): 43 s on 16 vCPUs (Intel Xeon).", "Together these used 2.5 vCPU-hours."]}}